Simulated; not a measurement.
{"formula": "Y5RuIn4", "space_group": "P4/mmm", "property": "altermagnetism and spin splitting", "method": {"name": "r²SCAN", "program": "dft", "known_error": "Its classing of a given order agreed with a second analysis for all 137 antiferromagnets in our tests, so it is as sure as the calculated order and structure."}, "caution": "The crystal's structure or ground state is in some doubt; see the notes after the results.", "values": {"is_altermagnet": false, "largest_spin_moment_within_a_sphere_μB": 0.17}, "structure": {"cell": {"a": 3.501, "c": 20.464}, "sites": [["Y", "1a", 0, 0, 0], ["Y", "2g", 0, 0, 0.21], ["Y", "2g", 0, 0, 0.4205], ["Ru", "1d", 0.5, 0.5, 0.5], ["In", "2h", 0.5, 0.5, 0.1048], ["In", "2h", 0.5, 0.5, 0.3131]], "relaxed_in": "r²SCAN", "starting_structure": "a calculated one from the Alexandria database"}, "ground_state": {"method": "r²SCAN", "program": "dft", "energy_above_hull_meV_per_atom": 19, "magnetic_order": "antiferromagnetic"}, "notes_on_the_results": {"notes": ["In the calculated order, spins are parallel out to 3.50 Å, and opposed in all of the Y1–Y2 pairs at 4.30 Å and in none of the Y1–Y1 pairs at 4.95 Å. An element's sites are numbered as they come in the structure. The real crystal's pattern can be another.", "It isn't an altermagnet, since a translation takes one spin's atoms to the other's, which makes the two spins' bands the same at every k-point. None of the orders that were searched is one.", "The remaining notes are on the crystal's structure and ground state.", "DFT often gives a metal weak moments that the real one lacks, so this one's may not be real."]}}